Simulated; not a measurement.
{"series": "On the (111) face of a fluorite difluoride, SiHCl(CH₃)₂ hands one Cl to a metal atom, and leaves with one of the surface's halogen atoms", "what_changes": "the compound", "about": "These values are gathered from the members' own records, and the series may have further members that aren't given here. A pair of members is compared in the methods that have both. The methods disagree on it if two put it in opposite orders, each by more than any stated margin, and it's otherwise too close to tell if one is within that margin. Signs are counted likewise. A percentage is null where the mean size is within the margin. Agreement between methods doesn't show that they're right.", "quantities": [{"quantity": "the barrier from the lowest earlier minimum on the surface to the saddle, in eV", "methods_and_checks": ["A model of a step in thermal atomic layer etching. Materials and reagents are varied systematically, so this pair needn't be a known or workable etch. A star marks what is bound to the surface. Each gas is the one written molecule, though some would condense or form dimers, as those of Al and Ga do strongly. Plane-wave PAW DFT on slabs in the DFT code, with no zero-point terms. A learned potential proposed the structures, r²SCAN+rVV10 converged them, and any other method is a single point on those. This sort missed our check against the temperatures at which chlorosilanes begin to exchange Cl for F on fluoride powders, which tests only an order. Over 14 cases, the path's highest point over the free reagent in r²SCAN+rVV10 put 16 of 22 like pairs (73%) in the measured order, where the mark was 75% and chance gives 50%. No other reagent or sort of surface was tested. Si(CH₃)₄, which doesn't react, lay above SiCl₄ on 5 of the 5 fluorides that have both values, where the mark was 5 of 6. No single step's measured barrier was found. RPBE has no dispersion term, so can put a state that dispersion binds, as it does a large adsorbed molecule, far too high. The methods' agreement is therefore also counted without it. A search with twice the effort and another seed led DFT to a highest saddle or a product over 0.1 eV lower in 8 of 28 repeated cases (by up to 1.19 eV), and to another sort of outcome in 3. On bare oxides alone, it found a lower one in 4 of 7. "], "members": [{"member": "CaF₂", "note": "F* + SiHCl(CH₃)₂ → Cl* + SiHF(CH₃)₂. Si goes to a bridging F of the same Ca atom. Another pose relaxed to a reacted state, so there may be an easier way. Its own record lists a doubt.", "r²SCAN+rVV10": 0.56, "HSE06-D3(BJ)": 0.56, "rev-vdW-DF2": 0.63, "RPBE": 0.92, "ωB97M-V": 0.61}, {"member": "CdF₂", "note": "F* + SiHCl(CH₃)₂ → Cl* + SiHF(CH₃)₂. Si goes to a bridging F of the same Cd atom.", "r²SCAN+rVV10": 0.22, "HSE06-D3(BJ)": 0.22, "rev-vdW-DF2": 0.27, "RPBE": 0.6, "ωB97M-V": 0.27}, {"member": "PbF₂", "note": "F* + SiHCl(CH₃)₂ → Cl* + SiHF(CH₃)₂. Si goes to a bridging F of the same Pb atom. With a first anionic ligand this site rebuilds locally, which in three cases gained only 0.1 to 0.2 eV in r²SCAN+rVV10. The other methods probably differ mostly over that, and not over the exchange. The vacancy rebuilds likewise. It's on the prepared surface, which can rebuild to a lower form. Its own record lists a doubt.", "r²SCAN+rVV10": 0.43, "HSE06-D3(BJ)": 0.4, "rev-vdW-DF2": 0.48, "RPBE": 0.56, "ωB97M-V": 0.49}], "agreement": {"margin": 0.03, "all methods but RPBE": {"on_each_member's_sign": {"agree": 3, "disagree": 0}, "on_each_pair's_order": {"agree": 3, "disagree": 0}}, "all methods": {"on_each_member's_sign": {"agree": 3, "disagree": 0}, "on_each_pair's_order": {"agree": 2, "disagree": 1}}, "HSE06-D3(BJ) against r²SCAN+rVV10": {"on_each_member's_sign": {"agree": 3, "disagree": 0}, "on_each_pair's_order": {"agree": 3, "disagree": 0}, "mean_difference": -0.01, "mean_absolute_difference_as_percent_of_the_mean_size": 2.5, "mean_absolute_difference_in_changes_between_members_as_percent_of_their_mean_size": 8.8}, "rev-vdW-DF2 against r²SCAN+rVV10": {"on_each_member's_sign": {"agree": 3, "disagree": 0}, "on_each_pair's_order": {"agree": 3, "disagree": 0}, "mean_difference": 0.0567, "mean_absolute_difference_as_percent_of_the_mean_size": 14.0, "mean_absolute_difference_in_changes_between_members_as_percent_of_their_mean_size": 5.9}, "ωB97M-V against r²SCAN+rVV10": {"on_each_member's_sign": {"agree": 3, "disagree": 0}, "on_each_pair's_order": {"agree": 3, "disagree": 0}, "mean_difference": 0.0533, "mean_absolute_difference_as_percent_of_the_mean_size": 13.2, "mean_absolute_difference_in_changes_between_members_as_percent_of_their_mean_size": 2.9}, "RPBE against r²SCAN+rVV10": {"on_each_member's_sign": {"agree": 3, "disagree": 0}, "on_each_pair's_order": {"agree": 2, "disagree": 1}, "mean_difference": 0.29, "mean_absolute_difference_as_percent_of_the_mean_size": 71.9, "mean_absolute_difference_in_changes_between_members_as_percent_of_their_mean_size": 73.5}}}, {"quantity": "the largest rise on the whole way from the reactants to the products, any desorption included, in eV", "methods_and_checks": ["A model of a step in thermal atomic layer etching. Materials and reagents are varied systematically, so this pair needn't be a known or workable etch. A star marks what is bound to the surface. Each gas is the one written molecule, though some would condense or form dimers, as those of Al and Ga do strongly. Plane-wave PAW DFT on slabs in the DFT code, with no zero-point terms. A learned potential proposed the structures, r²SCAN+rVV10 converged them, and any other method is a single point on those. This sort missed our check against the temperatures at which chlorosilanes begin to exchange Cl for F on fluoride powders, which tests only an order. Over 14 cases, the path's highest point over the free reagent in r²SCAN+rVV10 put 16 of 22 like pairs (73%) in the measured order, where the mark was 75% and chance gives 50%. No other reagent or sort of surface was tested. Si(CH₃)₄, which doesn't react, lay above SiCl₄ on 5 of the 5 fluorides that have both values, where the mark was 5 of 6. No single step's measured barrier was found. RPBE has no dispersion term, so can put a state that dispersion binds, as it does a large adsorbed molecule, far too high. The methods' agreement is therefore also counted without it. A search with twice the effort and another seed led DFT to a highest saddle or a product over 0.1 eV lower in 8 of 28 repeated cases (by up to 1.19 eV), and to another sort of outcome in 3. On bare oxides alone, it found a lower one in 4 of 7. "], "members": [{"member": "CaF₂", "note": "F* + SiHCl(CH₃)₂ → Cl* + SiHF(CH₃)₂. Si goes to a bridging F of the same Ca atom. Another pose relaxed to a reacted state, so there may be an easier way. Its own record lists a doubt.", "r²SCAN+rVV10": 0.56, "HSE06-D3(BJ)": 0.56, "rev-vdW-DF2": 0.63, "RPBE": 1.13, "ωB97M-V": 0.61}, {"member": "CdF₂", "note": "F* + SiHCl(CH₃)₂ → Cl* + SiHF(CH₃)₂. Si goes to a bridging F of the same Cd atom. In r²SCAN+rVV10 it is the leaving molecule's desorption (with any later settling of the surface), after the exchange, from the most strongly bound state that a separate search found, into which no path was calculated. Along the path alone it's 0.47 eV.", "r²SCAN+rVV10": 0.59, "HSE06-D3(BJ)": 0.53, "rev-vdW-DF2": 0.4, "RPBE": 0.93, "ωB97M-V": 0.54}, {"member": "PbF₂", "note": "F* + SiHCl(CH₃)₂ → Cl* + SiHF(CH₃)₂. Si goes to a bridging F of the same Pb atom. With a first anionic ligand this site rebuilds locally, which in three cases gained only 0.1 to 0.2 eV in r²SCAN+rVV10. The other methods probably differ mostly over that, and not over the exchange. The vacancy rebuilds likewise. It's on the prepared surface, which can rebuild to a lower form. In r²SCAN+rVV10 it is the leaving molecule's desorption (with any later settling of the surface), after the exchange, from the most strongly bound state that a separate search found, into which no path was calculated. Along the path alone it's 0.43 eV. Its own record lists a doubt.", "r²SCAN+rVV10": 0.59, "HSE06-D3(BJ)": 0.7, "rev-vdW-DF2": 0.6, "RPBE": 0.84, "ωB97M-V": 0.62}], "agreement": {"margin": 0.03, "all methods but RPBE": {"on_each_member's_sign": {"agree": 3, "disagree": 0}, "on_each_pair's_order": {"agree": 0, "disagree": 0, "too_close_to_tell": 3}}, "all methods": {"on_each_member's_sign": {"agree": 3, "disagree": 0}, "on_each_pair's_order": {"agree": 0, "disagree": 2, "too_close_to_tell": 1}}, "HSE06-D3(BJ) against r²SCAN+rVV10": {"on_each_member's_sign": {"agree": 3, "disagree": 0}, "on_each_pair's_order": {"agree": 0, "disagree": 0, "too_close_to_tell": 3}, "mean_difference": 0.0167, "mean_absolute_difference_as_percent_of_the_mean_size": 9.8, "mean_absolute_difference_in_changes_between_members_as_percent_of_their_mean_size": null}, "rev-vdW-DF2 against r²SCAN+rVV10": {"on_each_member's_sign": {"agree": 3, "disagree": 0}, "on_each_pair's_order": {"agree": 0, "disagree": 0, "too_close_to_tell": 3}, "mean_difference": -0.0367, "mean_absolute_difference_as_percent_of_the_mean_size": 15.5, "mean_absolute_difference_in_changes_between_members_as_percent_of_their_mean_size": null}, "ωB97M-V against r²SCAN+rVV10": {"on_each_member's_sign": {"agree": 3, "disagree": 0}, "on_each_pair's_order": {"agree": 0, "disagree": 0, "too_close_to_tell": 3}, "mean_difference": 0.01, "mean_absolute_difference_as_percent_of_the_mean_size": 7.5, "mean_absolute_difference_in_changes_between_members_as_percent_of_their_mean_size": null}, "RPBE against r²SCAN+rVV10": {"on_each_member's_sign": {"agree": 3, "disagree": 0}, "on_each_pair's_order": {"agree": 0, "disagree": 0, "too_close_to_tell": 3}, "mean_difference": 0.387, "mean_absolute_difference_as_percent_of_the_mean_size": 66.7, "mean_absolute_difference_in_changes_between_members_as_percent_of_their_mean_size": null}}}, {"quantity": "the saddle's energy from the gas, in eV", "methods_and_checks": ["A model of a step in thermal atomic layer etching. Materials and reagents are varied systematically, so this pair needn't be a known or workable etch. A star marks what is bound to the surface. Each gas is the one written molecule, though some would condense or form dimers, as those of Al and Ga do strongly. Plane-wave PAW DFT on slabs in the DFT code, with no zero-point terms. A learned potential proposed the structures, r²SCAN+rVV10 converged them, and any other method is a single point on those. This sort missed our check against the temperatures at which chlorosilanes begin to exchange Cl for F on fluoride powders, which tests only an order. Over 14 cases, the path's highest point over the free reagent in r²SCAN+rVV10 put 16 of 22 like pairs (73%) in the measured order, where the mark was 75% and chance gives 50%. No other reagent or sort of surface was tested. Si(CH₃)₄, which doesn't react, lay above SiCl₄ on 5 of the 5 fluorides that have both values, where the mark was 5 of 6. No single step's measured barrier was found. RPBE has no dispersion term, so can put a state that dispersion binds, as it does a large adsorbed molecule, far too high. The methods' agreement is therefore also counted without it. A search with twice the effort and another seed led DFT to a highest saddle or a product over 0.1 eV lower in 8 of 28 repeated cases (by up to 1.19 eV), and to another sort of outcome in 3. On bare oxides alone, it found a lower one in 4 of 7. "], "members": [{"member": "CaF₂", "note": "F* + SiHCl(CH₃)₂ → Cl* + SiHF(CH₃)₂. Si goes to a bridging F of the same Ca atom. Another pose relaxed to a reacted state, so there may be an easier way. Its own record lists a doubt.", "r²SCAN+rVV10": 0.14, "HSE06-D3(BJ)": 0.03, "rev-vdW-DF2": 0.3, "RPBE": 1.13, "ωB97M-V": 0.2}, {"member": "CdF₂", "note": "F* + SiHCl(CH₃)₂ → Cl* + SiHF(CH₃)₂. Si goes to a bridging F of the same Cd atom.", "r²SCAN+rVV10": -0.35, "HSE06-D3(BJ)": -0.33, "rev-vdW-DF2": -0.14, "RPBE": 0.93, "ωB97M-V": -0.24}, {"member": "PbF₂", "note": "F* + SiHCl(CH₃)₂ → Cl* + SiHF(CH₃)₂. Si goes to a bridging F of the same Pb atom. With a first anionic ligand this site rebuilds locally, which in three cases gained only 0.1 to 0.2 eV in r²SCAN+rVV10. The other methods probably differ mostly over that, and not over the exchange. The vacancy rebuilds likewise. It's on the prepared surface, which can rebuild to a lower form. Its own record lists a doubt.", "r²SCAN+rVV10": -0.05, "HSE06-D3(BJ)": -0.14, "rev-vdW-DF2": 0.11, "RPBE": 0.84, "ωB97M-V": -0.01}], "agreement": {"margin": 0.03, "all methods but RPBE": {"on_each_member's_sign": {"agree": 1, "disagree": 1, "too_close_to_tell": 1}, "on_each_pair's_order": {"agree": 3, "disagree": 0}}, "all methods": {"on_each_member's_sign": {"agree": 0, "disagree": 2, "too_close_to_tell": 1}, "on_each_pair's_order": {"agree": 2, "disagree": 1}}, "HSE06-D3(BJ) against r²SCAN+rVV10": {"on_each_member's_sign": {"agree": 2, "disagree": 0, "too_close_to_tell": 1}, "on_each_pair's_order": {"agree": 3, "disagree": 0}, "mean_difference": -0.06, "mean_absolute_difference_as_percent_of_the_mean_size": 40.7, "mean_absolute_difference_in_changes_between_members_as_percent_of_their_mean_size": 26.5}, "rev-vdW-DF2 against r²SCAN+rVV10": {"on_each_member's_sign": {"agree": 2, "disagree": 1}, "on_each_pair's_order": {"agree": 3, "disagree": 0}, "mean_difference": 0.177, "mean_absolute_difference_as_percent_of_the_mean_size": 98.1, "mean_absolute_difference_in_changes_between_members_as_percent_of_their_mean_size": 10.2}, "ωB97M-V against r²SCAN+rVV10": {"on_each_member's_sign": {"agree": 2, "disagree": 0, "too_close_to_tell": 1}, "on_each_pair's_order": {"agree": 3, "disagree": 0}, "mean_difference": 0.07, "mean_absolute_difference_as_percent_of_the_mean_size": 38.9, "mean_absolute_difference_in_changes_between_members_as_percent_of_their_mean_size": 14.3}, "RPBE against r²SCAN+rVV10": {"on_each_member's_sign": {"agree": 1, "disagree": 2}, "on_each_pair's_order": {"agree": 2, "disagree": 1}, "mean_difference": 1.05, "mean_absolute_difference_as_percent_of_the_mean_size": 585.2, "mean_absolute_difference_in_changes_between_members_as_percent_of_their_mean_size": 79.6}}}, {"quantity": "the adsorption energy, in eV", "methods_and_checks": ["A model of a step in thermal atomic layer etching. Materials and reagents are varied systematically, so this pair needn't be a known or workable etch. A star marks what is bound to the surface. Each gas is the one written molecule, though some would condense or form dimers, as those of Al and Ga do strongly. Plane-wave PAW DFT on slabs in the DFT code, with no zero-point terms. A learned potential proposed the structures, r²SCAN+rVV10 converged them, and any other method is a single point on those. This sort missed our check against the temperatures at which chlorosilanes begin to exchange Cl for F on fluoride powders, which tests only an order. Over 14 cases, the path's highest point over the free reagent in r²SCAN+rVV10 put 16 of 22 like pairs (73%) in the measured order, where the mark was 75% and chance gives 50%. No other reagent or sort of surface was tested. Si(CH₃)₄, which doesn't react, lay above SiCl₄ on 5 of the 5 fluorides that have both values, where the mark was 5 of 6. No single step's measured barrier was found. RPBE has no dispersion term, so can put a state that dispersion binds, as it does a large adsorbed molecule, far too high. The methods' agreement is therefore also counted without it. A search with twice the effort and another seed led DFT to a highest saddle or a product over 0.1 eV lower in 8 of 28 repeated cases (by up to 1.19 eV), and to another sort of outcome in 3. On bare oxides alone, it found a lower one in 4 of 7. "], "members": [{"member": "CaF₂", "note": "F* + SiHCl(CH₃)₂ → Cl* + SiHF(CH₃)₂. Its own record lists a doubt.", "r²SCAN+rVV10": -0.42, "HSE06-D3(BJ)": -0.53, "rev-vdW-DF2": -0.33, "RPBE": 0.21, "ωB97M-V": -0.42}, {"member": "CdF₂", "note": "F* + SiHCl(CH₃)₂ → Cl* + SiHF(CH₃)₂.", "r²SCAN+rVV10": -0.57, "HSE06-D3(BJ)": -0.55, "rev-vdW-DF2": -0.41, "RPBE": 0.33, "ωB97M-V": -0.51}, {"member": "PbF₂", "note": "F* + SiHCl(CH₃)₂ → Cl* + SiHF(CH₃)₂. With a first anionic ligand this site rebuilds locally, which in three cases gained only 0.1 to 0.2 eV in r²SCAN+rVV10. The other methods probably differ mostly over that, and not over the exchange. The vacancy rebuilds likewise. It's on the prepared surface, which can rebuild to a lower form. Its own record lists a doubt.", "r²SCAN+rVV10": -0.48, "HSE06-D3(BJ)": -0.55, "rev-vdW-DF2": -0.36, "RPBE": 0.27, "ωB97M-V": -0.5}], "agreement": {"margin": 0.03, "all methods but RPBE": {"on_each_member's_sign": {"agree": 3, "disagree": 0}, "on_each_pair's_order": {"agree": 0, "disagree": 0, "too_close_to_tell": 3}}, "all methods": {"on_each_member's_sign": {"agree": 0, "disagree": 3}, "on_each_pair's_order": {"agree": 0, "disagree": 3}}, "HSE06-D3(BJ) against r²SCAN+rVV10": {"on_each_member's_sign": {"agree": 3, "disagree": 0}, "on_each_pair's_order": {"agree": 0, "disagree": 0, "too_close_to_tell": 3}, "mean_difference": -0.0533, "mean_absolute_difference_as_percent_of_the_mean_size": 13.6, "mean_absolute_difference_in_changes_between_members_as_percent_of_their_mean_size": 86.7}, "rev-vdW-DF2 against r²SCAN+rVV10": {"on_each_member's_sign": {"agree": 3, "disagree": 0}, "on_each_pair's_order": {"agree": 2, "disagree": 0, "too_close_to_tell": 1}, "mean_difference": 0.123, "mean_absolute_difference_as_percent_of_the_mean_size": 25.2, "mean_absolute_difference_in_changes_between_members_as_percent_of_their_mean_size": 46.7}, "ωB97M-V against r²SCAN+rVV10": {"on_each_member's_sign": {"agree": 3, "disagree": 0}, "on_each_pair's_order": {"agree": 2, "disagree": 0, "too_close_to_tell": 1}, "mean_difference": 0.0133, "mean_absolute_difference_as_percent_of_the_mean_size": 5.4, "mean_absolute_difference_in_changes_between_members_as_percent_of_their_mean_size": 53.3}, "RPBE against r²SCAN+rVV10": {"on_each_member's_sign": {"agree": 0, "disagree": 3}, "on_each_pair's_order": {"agree": 0, "disagree": 3}, "mean_difference": 0.76, "mean_absolute_difference_as_percent_of_the_mean_size": 155.1, "mean_absolute_difference_in_changes_between_members_as_percent_of_their_mean_size": 180.0}}}, {"quantity": "the reaction energy, in eV", "methods_and_checks": ["A model of a step in thermal atomic layer etching. Materials and reagents are varied systematically, so this pair needn't be a known or workable etch. A star marks what is bound to the surface. Each gas is the one written molecule, though some would condense or form dimers, as those of Al and Ga do strongly. Plane-wave PAW DFT on slabs in the DFT code, with no zero-point terms. A learned potential proposed the structures, r²SCAN+rVV10 converged them, and any other method is a single point on those. This sort missed our check against the temperatures at which chlorosilanes begin to exchange Cl for F on fluoride powders, which tests only an order. Over 14 cases, the path's highest point over the free reagent in r²SCAN+rVV10 put 16 of 22 like pairs (73%) in the measured order, where the mark was 75% and chance gives 50%. No other reagent or sort of surface was tested. Si(CH₃)₄, which doesn't react, lay above SiCl₄ on 5 of the 5 fluorides that have both values, where the mark was 5 of 6. No single step's measured barrier was found. RPBE has no dispersion term, so can put a state that dispersion binds, as it does a large adsorbed molecule, far too high. The methods' agreement is therefore also counted without it. A search with twice the effort and another seed led DFT to a highest saddle or a product over 0.1 eV lower in 8 of 28 repeated cases (by up to 1.19 eV), and to another sort of outcome in 3. On bare oxides alone, it found a lower one in 4 of 7. "], "members": [{"member": "CaF₂", "note": "F* + SiHCl(CH₃)₂ → Cl* + SiHF(CH₃)₂. Its own record lists a doubt.", "r²SCAN+rVV10": -0.58, "HSE06-D3(BJ)": -0.63, "rev-vdW-DF2": -0.47, "RPBE": -0.32, "ωB97M-V": -0.58}, {"member": "CdF₂", "note": "F* + SiHCl(CH₃)₂ → Cl* + SiHF(CH₃)₂.", "r²SCAN+rVV10": -1.16, "HSE06-D3(BJ)": -1.21, "rev-vdW-DF2": -1.09, "RPBE": -0.86, "ωB97M-V": -1.15}, {"member": "PbF₂", "note": "F* + SiHCl(CH₃)₂ → Cl* + SiHF(CH₃)₂. With a first anionic ligand this site rebuilds locally, which in three cases gained only 0.1 to 0.2 eV in r²SCAN+rVV10. The other methods probably differ mostly over that, and not over the exchange. The vacancy rebuilds likewise. It's on the prepared surface, which can rebuild to a lower form. Its own record lists a doubt.", "r²SCAN+rVV10": -0.87, "HSE06-D3(BJ)": -0.56, "rev-vdW-DF2": -0.25, "RPBE": 0.49, "ωB97M-V": -0.82}], "agreement": {"margin": 0.03, "all methods but RPBE": {"on_each_member's_sign": {"agree": 3, "disagree": 0}, "on_each_pair's_order": {"agree": 2, "disagree": 1}}, "all methods": {"on_each_member's_sign": {"agree": 2, "disagree": 1}, "on_each_pair's_order": {"agree": 2, "disagree": 1}}, "HSE06-D3(BJ) against r²SCAN+rVV10": {"on_each_member's_sign": {"agree": 3, "disagree": 0}, "on_each_pair's_order": {"agree": 2, "disagree": 1}, "mean_difference": 0.07, "mean_absolute_difference_as_percent_of_the_mean_size": 15.7, "mean_absolute_difference_in_changes_between_members_as_percent_of_their_mean_size": 62.1}, "rev-vdW-DF2 against r²SCAN+rVV10": {"on_each_member's_sign": {"agree": 3, "disagree": 0}, "on_each_pair's_order": {"agree": 2, "disagree": 1}, "mean_difference": 0.267, "mean_absolute_difference_as_percent_of_the_mean_size": 30.7, "mean_absolute_difference_in_changes_between_members_as_percent_of_their_mean_size": 94.8}, "ωB97M-V against r²SCAN+rVV10": {"on_each_member's_sign": {"agree": 3, "disagree": 0}, "on_each_pair's_order": {"agree": 3, "disagree": 0}, "mean_difference": 0.02, "mean_absolute_difference_as_percent_of_the_mean_size": 2.3, "mean_absolute_difference_in_changes_between_members_as_percent_of_their_mean_size": 8.6}, "RPBE against r²SCAN+rVV10": {"on_each_member's_sign": {"agree": 2, "disagree": 1}, "on_each_pair's_order": {"agree": 2, "disagree": 1}, "mean_difference": 0.64, "mean_absolute_difference_as_percent_of_the_mean_size": 73.6, "mean_absolute_difference_in_changes_between_members_as_percent_of_their_mean_size": 189.7}}}]}